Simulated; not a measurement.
{"formula": "GeS2", "space_group": "P2_1/c", "property": "relaxed structure and ground state", "method": {"name": "LAK", "program": "VASP 6.6.1", "in_general": "The crystal is relaxed with density functional theory in VASP, a plane-wave PAW code, using LAK, a meta-GGA functional, with spin. DFT starts from a learned potential's guess (PET-MAD or PET-OMat) where that lies near the starting structure, and from the starting structure too where the guess goes far. A few collinear magnetic orders are tried wherever a moment survives, and the relaxation keeps the starting symmetry unless such an order lowers it. All this is at 0 K, for perfectly ordered crystals, without zero-point energy, spin–orbit coupling, a Hubbard U or long-range dispersion forces. VASP gives the energies, forces and stresses, and our own optimiser moves the atoms and the cell, with the stress corrected for the finite cutoff."}, "values": {"volume_Å3_per_atom": 27.4, "density_g_per_cm3": 2.76, "formation_energy_eV_per_atom": -0.41, "band_gap_eV": 2.94, "least_direct_gap_eV": 2.94, "magnetic_order": "none"}, "structure": {"cell": {"a": 6.851, "b": 16.422, "c": 11.693, "beta": 91.21}, "sites": [["Ge", "4e", 0.1624, 0.1534, 0.2761], ["Ge", "4e", 0.1666, 0.6909, 0.7795], ["Ge", "4e", 0.3351, 0.1518, 0.7189], ["Ge", "4e", 0.3355, 0.502, 0.7041], ["S", "4e", 0.0778, 0.1656, 0.6005], ["S", "4e", 0.1585, 0.68, 0.2181], ["S", "4e", 0.1691, 0.608, 0.6277], ["S", "4e", 0.2224, 0.039, 0.3742], ["S", "4e", 0.2712, 0.1116, 0.1053], ["S", "4e", 0.3334, 0.2445, 0.8583], ["S", "4e", 0.3432, 0.0277, 0.7989], ["S", "4e", 0.4172, 0.6693, 0.9011]], "relaxed_in": "LAK", "starting_structure": "a measured one from the Crystallography Open Database", "before_relaxation": {"space_group": "P2_1/c", "cell": {"a": 6.72, "b": 16.101, "c": 11.436, "beta": 90.88}, "sites": [["Ge", "4e", 0.157, 0.1531, 0.2787], ["Ge", "4e", 0.1734, 0.6927, 0.7777], ["Ge", "4e", 0.3286, 0.1514, 0.7202], ["Ge", "4e", 0.3396, 0.5026, 0.7057], ["S", "4e", 0.0728, 0.1681, 0.6], ["S", "4e", 0.1687, 0.6773, 0.2141], ["S", "4e", 0.1767, 0.6091, 0.6236], ["S", "4e", 0.221, 0.037, 0.3774], ["S", "4e", 0.2708, 0.1126, 0.1067], ["S", "4e", 0.3274, 0.2436, 0.8631], ["S", "4e", 0.3339, 0.0255, 0.7989], ["S", "4e", 0.4211, 0.6684, 0.902]]}}, "measured": ["Measured at an unlisted temperature: a = 6.720 Å, b = 16.101 Å, c = 11.436 Å and β = 90.88° (Dittmar and Schäfer, Acta Crystallographica B 31, 2060, 1975; COD 2106673). The relaxed volume is 6.3% larger. In the measured cell, the relaxed fractional coordinates put every atom within 0.10 Å of its measured place."], "notes_on_the_results": {"notes": ["Relaxed GeS₂: space group P2_1/c, 48 atoms in the primitive cell, 27.40 Å³ per atom, 2.76 g/cm³", "Neighbours: Ge1, Ge2, Ge3 and Ge4 have 4 S at 2.23 to 2.26 Å [GeS₄ tetrahedron, angles 98 to 115°]. S1, S2, S3, S4, S5, S6, S7 and S8 have 2 Ge at 2.23 to 2.26 Å (82 to 103° apart). The shortest Ge–Ge distance is 2.94 Å.", "The strongest bonds, judged by their lengths, form layers, and the shortest contact between those is S–S at 3.52 Å.", "DFT ends in this structure both from the starting structure and from a learned potential's guess.", "Formation energy: −0.410 eV per atom, from Ge (space group Fd-3m) and orthorhombic S₈ (space group Fddd).", "Magnetism: no moments survive from a start with parallel spins.", "Band gap (LAK): 2.94 eV, direct, at Γ. The valence bands are as high at the zone-boundary point k = (0, 0, 0.5), to within 0.01 eV. Here k is in the reciprocal axes of the conventional cell."]}, "run_times": {"this_calculation": ["The learned potential PET-MAD, first guess at the structure, which DFT may not use (48 atoms): 14 s on 4 vCPUs (Intel Xeon).", "VASP, LAK single point, 2 runs (48 atoms, spin-polarised, light settings): 15 min (6 k-points) and 17 min (4 k-points) on 16 vCPUs.", "The learned potential PET-OMat, finite-difference Hessian to precondition DFT's relaxation, 3 runs (48 atoms): 15 to 20 s each on 4 vCPUs (AMD EPYC), summing to 52 s.", "VASP, LAK relaxation, 2 runs (48 atoms, 4 k-points): 2.1 h (25 steps) and 2.5 h (22 steps) on 16 vCPUs (AMD EPYC).", "VASP, LAK relaxation (48 atoms, 24 k-points, 11 steps): 79 min on 32 vCPUs (AMD EPYC).", "VASP, LAK single point with band energies (48 atoms, 8 k-points, bands at 67 k-points): 1.7 h on 16 vCPUs (AMD EPYC).", "Together these used 153 vCPU-hours."]}}